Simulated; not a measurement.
{"formula": "GeHF5", "space_group": "Cc", "property": "spin–orbit splittings at the band edges", "method": {"name": "r²SCAN with spin–orbit coupling", "program": "dft", "known_error": "In our tests on 11 semiconductors with no atom heavier than tellurium, r²SCAN's split-off energies were typically 5% under the measured ones (in Carrier and Wei, arXiv:cond-mat/0403409), while its gaps are usually too narrow, and its spin splittings have had only one test against measurement (Sakano et al., arXiv:1205.3005)."}, "notes": ["The bands, and so the gap, were made self-consistent with spin–orbit coupling, with no atom moved.", "Coordinates of k are in the reciprocal axes of the conventional cell.", "The remaining notes are on the crystal's structure and ground state.", "In a crystal of molecules, the gap in r²SCAN+rVV10 was typically 35 to 45% narrower than by G₀W₀ in our tests."], "structure": {"cell": {"a": 7.904, "b": 12.542, "c": 4.282, "beta": 118.68}, "sites": [["Ge", "4a", 0, 0.1501, 0], ["H", "4a", 0.0001, 0.4889, 0.3051], ["F", "4a", 0.0024, 0.4511, 0.5036], ["F", "4a", 0.1314, 0.2315, 0.8852], ["F", "4a", 0.152, 0.0754, 0.3527], ["F", "4a", 0.3583, 0.4279, 0.1483], ["F", "4a", 0.3591, 0.2761, 0.6133]], "relaxed_in": "r²SCAN+rVV10", "starting_structure": "a calculated one from the Alexandria database"}, "values": {"r²SCAN_gap_without_the_coupling_eV": 6.3, "r²SCAN_gap_with_the_coupling_eV": 6.3, "valence_top_at": "zone-boundary point k = (0, 1, 0)", "conduction_bottom_at": "Γ", "valence_spin_splitting_meV": 0, "valence_spin_splitting_coefficient_α_eV_Å": "under 0.05", "conduction_spin_splitting_meV": 0, "conduction_spin_splitting_coefficient_α_eV_Å": "under 0.05"}, "ground_state": {"method": "r²SCAN+rVV10", "program": "dft", "energy_above_hull_meV_per_atom": 41, "magnetic_order": "none"}, "notes_on_the_results": {"notes": ["Without the coupling, neither edge is a threefold level that lies clear of the other bands, so no split-off energy is given.", "Spins at the valence edge: the band's two branches lie within 1 meV of each other. Near the zone-boundary point k = (0, 1, 0) they have no splitting that is linear in k, or one with a coefficient under 0.05 eV Å.", "Spins at the conduction edge: the band's two branches lie within 1 meV of each other. Near Γ they have no splitting that is linear in k, or one with a coefficient under 0.05 eV Å."]}, "run_times": {"this_property": ["r²SCAN single point, 2 runs (14 atoms): 15 s (54 k-points) and 31 s (225 k-points) on 4 vCPUs (Intel Xeon).", "r²SCAN single point with band energies (14 atoms, 54 k-points, bands at 114 k-points): 13 s on 16 vCPUs (Intel Xeon).", "r²SCAN single point with band energies (14 atoms, 54 k-points, bands at 19 k-points): 18 s on 4 vCPUs (Intel Xeon).", "r²SCAN+SOC single point with band energies (14 atoms, 54 k-points, with a search for the band edges over many further k-points): 34 s on 16 vCPUs (Intel Xeon).", "Together these used 17 vCPU-minutes."]}}